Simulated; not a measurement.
{"formula": "Hf2NbTe2", "space_group": "I4/mmm", "property": "phonon-limited electrical resistivity", "method": {"name": "Harmonic phonons and their coupling to the electrons by linear response in PBEsol, with spin–orbit coupling, and then the Boltzmann equation, whose result our own script scales to the converged plasma energy", "program": "dft", "known_error": "In our tests on 16 heavy metals it gave 0.6 to 1.3 times the measured resistivities, and typically 0.85 times."}, "notes": ["The mesh of phonons stands for a supercell 16 Å wide. The electrons' smearing of 0.4 eV, with which the phonons were calculated, can hide a weak charge-density wave. For the sums over the Fermi surface, the phonons and their coupling were interpolated onto a much denser mesh.", "The resistivity that is given without an axis is the inverse of the conductivity's mean over directions, the mean free path is a mean too, and the plasma energy a root mean square.", "In our tests on 19 superconductors, which were without spin–orbit coupling, λ in PBEsol missed the value inferred from experiment by a factor of 1.4 on average.", "It's in PBEsol since we don't run r²SCAN's linear response with spin–orbit coupling."], "caution": "Some of these results are doubtful; see the notes after them.", "values": {"resistivity_300K_microohm_cm": 31, "resistivity_by_axis_300K_microohm_cm": {"a": 24, "c": 78}, "resistivity_rise_300K_percent_per_K": 0.36, "resistivity_77K_microohm_cm": 5.3, "resistivity_of_8nm_wire_along_best_of_three_axes_300K_microohm_cm": 40, "current_weighted_mean_free_path_300K_nm": 6.9, "drude_lifetime_300K_fs": 13, "electronic_thermal_conductivity_by_wiedemann_franz_300K_W_per_m_K": 24, "plasma_energy_eV": 3.5, "plasma_energy_by_axis_eV": {"a": 4.0, "c": 2.2}, "root_mean_square_fermi_speed_1e6_m_per_s": 0.49, "states_of_both_spins_at_fermi_level_per_eV_per_atom": 0.46, "electron_phonon_coupling_lambda": 0.33, "transport_electron_phonon_coupling": 0.33, "phonon_energy_below_which_half_of_the_transport_coupling_lies_meV": 16, "phonon_energy_below_which_half_of_the_resistivity_at_77K_lies_meV": 13}, "structure": {"cell": {"a": 3.646, "c": 18.064}, "sites": [["Hf", "4e", 0, 0, 0.4122], ["Nb", "2a", 0, 0, 0], ["Te", "4e", 0, 0, 0.1648]], "relaxed_in": "r²SCAN+rVV10", "starting_structure": "a calculated one from the Open Quantum Materials Database"}, "ground_state": {"method": "r²SCAN+rVV10", "program": "dft", "energy_above_hull_meV_per_atom": 0, "magnetic_order": "none"}, "notes_on_the_results": {"notes": ["The values aren't for the structure given, but for the one to which it relaxes again in PBEsol without dispersion forces or spin–orbit coupling, where its volume is 3.4% smaller.", "In μΩ cm, the resistivity is 1207 times the transport coupling, λ_tr, over the square of the plasma energy in eV, times 0.97 for how fully 300 K excites the phonons, and times 0.99 for the rest: the current favours the states that scatter least, and the bands change within kT of the Fermi level. The rise with temperature and the value at 77 K are by Ziman's formula, which at 77 K lay 10 to 80% above the full Boltzmann equation in our tests.", "The wire is a square one along a, the best of three directions at right angles, whose walls scatter every electron diffusely. Wires in other directions may differ: in our two tests on cubic metals, they gave up to 7% more in NiAl, and about twice as much in ReO₃.", "The mean free path isn't scaled to the converged plasma energy, and its convergence with the mesh for the Fermi surface wasn't checked. With an eighth of the points on the mesh for the Fermi surface, the resistivity comes out 1% lower, and the wire's differs by 1%. The full mesh's density of states is within 3% of the converged one. The phonons' own mesh wasn't refined. The phonons were calculated directly at none of the wavevectors that would double the primitive cell, so an instability there could be missed."]}, "run_times": {"this_property": ["PBEsol single point (5 atoms, 100 k-points): 5 s on 4 vCPUs (Intel Xeon 6975P-C).", "PBEsol relaxation, 2 runs (5 atoms): 13 s (800 k-points, 6 steps) and 42 s (324 k-points, 7 steps) on 4 vCPUs (AMD EPYC).", "PBEsol+SOC DFPT electron–phonon coupling with its ground state, Boltzmann resistivity and Eliashberg equations (5 atoms, 200 k-points, 25-point q-mesh, 5,400-point fine k- and q-mesh): 14 min on 60 vCPUs (AMD EPYC).", "Together these used 14 vCPU-hours."]}}